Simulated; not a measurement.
{"formula": "RbCdCl3", "space_group": "Pnma", "property": "doping limits", "method": {"name": "r²SCAN+rVV10 supercells of the charged native defects, at one k-point, corrected for their size, and set against HSE06's band edges", "program": "VASP 6.6.1, with our DFT code for the band edges and the permittivity, and pydefect 0.10.1 for the correction", "known_error": "Where two crystals' limits differed by 0.75 eV or more, the one with the lower value had reached the higher measured carrier density in 26 of 26 p-type pairs, mostly against three oxides, and 36 of 47 n-type ones, and in wide gaps the limits can be too hopeful by 0.7 eV or more."}, "notes": ["The limits are from vacancies of Rb, Cd and Cl; interstitial Rb, Cd and Cl; the antisites Cl on Rb, Cl on Cd, Rb on Cl, Cd on Cl, Cd on Rb and Rb on Cd. Net charges are in brackets, with any spin. With its electrons paired, each is taken at its usual charges, or, if it has none, at growing charges of both signs, up to one that is too great for it, and beyond 4 only as far as its ions' full charges lead. Unpaired electrons are tried where one of those states has a level for them. A listed state needn't be the defect's stable one anywhere in the gap, and at a high charge may include carriers that the host traps beside it. The supercell has 60 atoms, and its images lie 9.7 Å apart. There, at one mean-value k-point, away from Γ, VASP relaxed 103 defect structures with PBEsol, and then, with r²SCAN+rVV10, each defect's best at each charge that it held. A relaxation stops, often at its first step in the second functional, once it is predicted to gain under 4 meV more in the first or 8 meV in the second, and that gain is counted. One that runs out of steps may have up to 50 meV left. The size correction (after Kumagai and Oba) uses a static permittivity of 5.5 to 7.6 by axis.", "A limit is the Fermi level at which the first of these native defects costs nothing, and says nothing of whether a dopant dissolves or is shallow. The growth may be as rich in Cl as the element is at 0 K, and isn't limited by the hot gas.", "The remaining notes are on the crystal's structure and ground state.", "The gap of a halide in r²SCAN+rVV10 is typically 25 to 35% too narrow, by our tests."], "caution": "Some of these results are doubtful; see the notes after them.", "structure": {"cell": {"a": 8.882, "b": 4.017, "c": 14.893}, "sites": [["Rb", "4c", 0.0745, 0.25, 0.1736], ["Cd", "4c", 0.334, 0.25, 0.9434], ["Cl", "4c", 0.2125, 0.25, 0.7909], ["Cl", "4c", 0.331, 0.25, 0.5043], ["Cl", "4c", 0.4737, 0.25, 0.1012]], "relaxed_in": "r²SCAN+rVV10", "starting_structure": "a measured one from the Crystallography Open Database"}, "values": {"host_band_gap_eV": 5.12, "p_type_limit_above_valence_band_eV": 0.28, "n_type_limit_below_conduction_band_eV": 0.67, "growth_for_these_limits": "the best for each doping", "are_only_lower_bounds": true}, "ground_state": {"method": "r²SCAN+rVV10", "program": "our DFT code", "energy_above_hull_meV_per_atom": 0, "magnetic_order": "none"}, "notes_on_the_results": {"notes": ["Aligned by the mean electrostatic potential, HSE06's valence-band top lies 0.54 eV below r²SCAN+rVV10's, and its conduction-band bottom 0.26 eV above r²SCAN+rVV10's, whose gap is 4.31 eV with the supercell's settings. The chemical potentials are bounded by the crystal's competing phases, calculated in our DFT code with r²SCAN+rVV10 at 0 K. Any lower form of its own formula is ignored.", "p-type limit: 0.28 eV, counted from the valence-band top into the gap. With the Fermi level there, the Cl vacancy (+) and interstitial Cl (+) cost nothing. This is in the growth that favours p-type doping most, with chemical potentials, counted from the elements at 0 K, of −4.44 eV for Rb, −3.95 eV for Cd and −0.25 eV for Cl, in equilibrium with solid RbCl₃ (structure by analogy).", "In that growth, with the Fermi level at the valence-band top, the formation energies, in the order in which the donors would pin it, are −0.28 eV for the Cl vacancy (+), −0.28 eV for interstitial Cl (+), −0.26 eV for Cd on Rb (+), −0.34 eV for interstitial Cd (2+), −0.12 eV for Rb on Cl (2+), 0.47 eV for Cd on Cl (3+), 0.87 eV for Cl on Rb (2+), 1.15 eV for Cl on Cd (2+, spin 1/2), 0.71 eV for Cl on Cd (+, spin 1), 0.84 eV for Cl on Rb (+, spin 1/2), 2.56 eV for Cd on Cl (2+, spin 1/2), 1.54 eV for interstitial Rb (+), 2.88 eV for interstitial Cd (+, spin 1/2), 3.66 eV for Rb on Cl (+, spin 1/2) and 4.18 eV for Cd on Cl (+). Where a defect costs more at a greater charge, by these energies it never takes that charge with the Fermi level in the gap. Around the Cl vacancy (+), its 2 nearest Cd (at first 2.65 Å away) move about 0.35 Å outwards.", "n-type limit: 0.67 eV, counted from the conduction-band bottom into the gap. With the Fermi level there, the Rb vacancy (−) costs nothing. This is in the growth that favours n-type doping most, with chemical potentials, counted from the elements at 0 K, of −2.36 eV for Rb, 0.00 eV for Cd and −2.26 eV for Cl, in equilibrium with elemental Cd and solid Rb₄CdCl₆ from the Materials Project.", "In that growth, with the Fermi level at the conduction-band bottom, the formation energies, in the order in which the acceptors would pin it, are −0.67 eV for the Rb vacancy (−), −1.19 eV for the Cd vacancy (2−), −0.51 eV for Rb on Cd (−), −0.27 eV for Cl on Rb (2−), −0.06 eV for the Cl vacancy (−), −0.16 eV for Cl on Cd (3−), 0.92 eV for Cd on Cl (3−), 1.12 eV for Cd on Cl (2−, spin 1/2), 0.64 eV for interstitial Cl (−), 2.72 eV for Rb on Cl (4−), 2.39 eV for Rb on Cl (3−, spin 1/2), 1.61 eV for Cl on Cd (2−, spin 1/2), 1.11 eV for Cd on Cl (−), 2.28 eV for Rb on Cl (2−), 2.17 eV for the Cd vacancy (−, spin 1/2), 2.40 eV for Cl on Rb (−, spin 1/2), 2.57 eV for Rb on Cl (−, spin 1/2) and 3.95 eV for Cl on Cd (−). Where a defect costs more at a greater charge, by these energies it never takes that charge with the Fermi level in the gap. For a lower form of Rb on Cl (2−) and a lower form of Rb on Cl (4−) there is only a rough estimate from PBEsol, by which each would pin the Fermi level later. Around the Rb vacancy (−), its 9 nearest Cl (at first 3.26 to 3.71 Å away) move about 0.05 Å outwards.", "HSE06 often falls short in a gap this wide. DD-RSH-CAM, a hybrid whose exact exchange follows the crystal's screening in r²SCAN, puts the band edges 7.1 eV apart, by our DFT code and without spin–orbit coupling. With its edges in place of HSE06's, the same defects would give a p-type limit of 1.50 eV and an n-type limit of 1.38 eV. In our tests on four oxides and nitrides, published n-type limits lay within about 0.2 eV of DD-RSH-CAM's, and three p-type ones between the two hybrids'.", "Cl on Rb (4+), Cl on Rb (3+), Cl on Cd (3+), Rb on Cl (4+), Rb on Cl (3+) and Cd on Rb (2+) are left out, since each doesn't hold that charge here, and takes electrons from the valence band or from distant atoms. Cl on Rb (4−) is left out, since it doesn't hold that charge here, and gives electrons to the conduction band or to distant atoms. Whether a defect holds a charge was tested only in PBEsol or r²SCAN, so a state that is left out might be held with the Fermi level between r²SCAN's band edge and HSE06's. The p-type limit lies beyond r²SCAN's own band edge, so such a state could pin the Fermi level sooner. A hole or an electron in a wide orbital that is made of a band's own states is taken to move with that band's edge from r²SCAN to HSE06. The formation energies above include that change, which is 0.54 eV for Cl on Cd (2+, spin 1/2).", "A self-trapped hole in the perfect crystal, which isn't counted here, costs nothing with the Fermi level 0.77 eV above the valence-band top, so by this method it pins the Fermi level there first.", "The remaining notes are on the crystal's structure and ground state.", "Learned potentials relaxed some other structures of this formula and put them higher, and DFT didn't calculate them, so one may still be lower."]}, "run_times": {"this_property": ["Our DFT code, r²SCAN single point, 2 runs (20 atoms): 18 s (20 k-points) and 30 s (84 k-points) on 4 vCPUs (AMD EPYC).", "Our DFT code, r²SCAN single point with band energies, 2 runs (20 atoms, 20 k-points): 10 s (bands at 22 k-points) and 18 s (bands at 61 k-points) on 16 vCPUs (AMD EPYC).", "Our DFT code, HSE06 single point with band energies (20 atoms, 18 k-points, bands at 2 k-points): 2.5 min on 16 vCPUs (AMD EPYC).", "Our DFT code, r²SCAN single point with band energies (20 atoms, 32 k-points, bands at 4 k-points): 23 s on 4 vCPUs (AMD EPYC).", "Our DFT code, r²SCAN DFPT Γ-point phonons, permittivity and Born charges with their ground state (20 atoms, 20 k-points, further k-points of its own for the field's response): 61 s on 16 vCPUs (AMD EPYC).", "pydefect, finite-size charge corrections, 137 runs: 2 to 4 s each on 4 vCPUs, summing to 5.5 min.", "Our DFT code, r²SCAN DFPT permittivity and Born charges with their ground state (20 atoms, 20 k-points, further k-points of its own for the field's response): 18 s on 16 vCPUs (AMD EPYC).", "Our DFT code, RPA@r²SCAN dielectric matrix at one q-point with its ground state (20 atoms, 2 k-points, 2,217 empty bands, 100 eV screening cutoff): 77 s on 16 vCPUs (AMD EPYC).", "Our DFT code, DD-RSH-CAM single point (20 atoms, 18 k-points): 2.0 min on 16 vCPUs (AMD EPYC).", "Our DFT code, DD-RSH-CAM's screened stand-in single point with band energies (20 atoms, 18 k-points, bands at 2 k-points): 3.2 min on 16 vCPUs (AMD EPYC).", "Its runs, timed or not, include those on the perfect crystal, and any on an element, but not those behind its hull of competing phases."]}}